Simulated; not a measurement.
{"formula": "Hf2Zr3TiN6", "space_group": "C2/m", "property": "orbital make-up of the electronic states", "method": {"name": "r²SCAN, with Löwdin's projections of the states", "program": "our DFT code", "known_error": "In our tests on 61 crystals, our DFT code and VASP agreed within 0.05 eV on a centre and 1 point on a share nine times in ten, but another choice of orbitals often changes a share by 10 to 60% of itself, and typically moves a centre by 0.1 eV, or by 0.3 for an early metal's d and 0.7 for a metal's p."}, "notes": ["Our DFT code projects the states on free atoms' orbitals, made orthogonal by Löwdin's method, and our own script averages over energy, so counts and shares are approximate.", "A shell's centre is the mean energy of the middle 80% of its filled states, over all its element's atoms, and its marks are the means around their 10% and 90% points. Its count includes its share of the bonds, so a formally empty shell has one too.", "What a shell has below the lowest energy that is counted, as in the 2s bands of N, O and F, is left out, so its count can be short.", "Energies are from the Fermi level, and states are counted down to −12 eV. A shell may have gaps between its marks, so its centre is a mean and needn't be a level. Weight in a distant band can pull a mark far out, and the centre too.", "Densities of states are of both spins, and are converged to about 5%, except beside narrow peaks and in dips. Those at the Fermi level are averaged over about 0.1 eV, so beside a steep edge they take in its tail.", "The rest of the states lies in shells that aren't named, such as most elements' outer s, or in no orbital, as between the atoms. Most metals' empty p shells aren't projected on, so their neighbours' counts and shares take in part of that weight.", "These states are calculated without spin–orbit coupling, which would split Hf 5d."], "structure": {"cell": {"a": 5.522, "b": 9.568, "c": 5.546, "beta": 109.34}, "sites": [["Hf", "4g", 0, 0.1661, 0], ["Zr", "2c", 0, 0, 0.5], ["Zr", "4h", 0, 0.3359, 0.5], ["Ti", "2b", 0, 0.5, 0], ["N", "4i", 0.2479, 0, 0.2388], ["N", "8j", 0.2451, 0.3342, 0.2384]], "relaxed_in": "r²SCAN", "starting_structure": "a calculated one from the Alexandria database"}, "values": {"filled_shells": {"Hf 5d": {"electrons_per_atom": 2.3, "centre_eV": -4.97, "lower_mark_eV": -7.2, "upper_mark_eV": -0.9}, "Zr 4d": {"electrons_per_atom": 2.5, "centre_eV": -4.26, "lower_mark_eV": -7.0, "upper_mark_eV": -0.5}, "Ti 3d": {"electrons_per_atom": 2.5, "centre_eV": -3.39, "lower_mark_eV": -6.3, "upper_mark_eV": -0.3}, "N 2p": {"electrons_per_atom": 4.2, "centre_eV": -5.5, "lower_mark_eV": -7.1, "upper_mark_eV": -3.7}}, "states_at_the_fermi_level_per_eV_per_atom": 0.34, "mean_states_per_eV_per_atom_in_ranges_from_the_fermi_level": {"−1.5 to 0 eV": 0.24, "−0.3 to 0 eV": 0.31, "0 to 0.3 eV": 0.39, "0 to 1.5 eV": 0.44}, "shares_at_the_fermi_level_percent": {"Zr 4d": 38, "Ti 3d": 27, "Hf 5d": 16, "N 2p": 16, "the rest": 3}, "states_at_the_fermi_level_per_eV_per_atom_of_its_element": {"Hf 5d": 0.33, "Zr 4d": 0.52, "Ti 3d": 1.11, "N 2p": 0.11}}, "ground_state": {"method": "r²SCAN", "program": "our DFT code", "energy_above_hull_meV_per_atom": 57, "magnetic_order": "none"}, "notes_on_the_results": {"notes": ["Within 1.5 eV of the Fermi level the density of states, per eV and atom and averaged over about 0.1 eV, is highest (0.53) at +1.15 eV. Within 1.5 eV of the Fermi level it is lowest (0.15) at the lower end of that range."]}, "run_times": {"this_property": ["Our DFT code, r²SCAN single point with density of states (12 atoms, 448 k-points, 2,548-point k-mesh for the density of states): 43 s on 16 vCPUs (AMD EPYC)."]}}